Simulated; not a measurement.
{"formula": "Na3MnNp2Se6", "space_group": "C2/m", "property": "effective masses", "method": {"name": "r²SCAN+rVV10 without spin–orbit coupling or phonons, as the bare bands' conductivity masses, averaged over each edge's carriers at 300 K", "program": "The DFT code and BoltzTraP2 26.3.1", "known_error": "We have no test on magnets or on bands as narrow as its electrons', whose masses depend strongly on the functional, and whose real carriers often hop as small polarons."}, "notes": ["A carrier's mass is the harmonic mean over directions.", "The distance to the next band is the least at one k-point, among the states within 0.1 eV of the edge.", "A density-of-states mass is that of one band with both spins which would hold as many carriers.", "The moments are held in their order, which a real crystal may have lost at 300 K. Another order, even of nearly the same energy, can halve or double a heavy mass.", "In reality an actinide's 5f bands are much changed by spin–orbit coupling and by correlation, which are left out, so the figures for any edge that is made of them are only a rough guide.", "Coordinates of k are in the reciprocal axes of the conventional cell.", "The remaining notes are on the crystal's structure and ground state.", "A partly filled 5f shell has several states in r²SCAN, and a calculation can end in one that is up to 0.1 eV per atom above the lowest, with another gap and another ranking of the magnetic orders.", "The ground state's moments on neptunium are the spins alone, without the orbital moments that spin–orbit coupling brings. The real moments on neptunium, and their order, may be quite different, or they may vanish.", "r²SCAN puts the filled 5f levels of neptunium too high and the empty ones too low, so the real gap may be much wider than r²SCAN's.", "r²SCAN+rVV10 can choose the wrong magnetic order, or give one to a crystal that really has none."], "caution": "Some of these results are doubtful; see the notes after them.", "values": {"electron_mass_mₑ": 5.5, "electron_masses_by_direction_mₑ": {"along a": 3.5, "along b": 4.3, "normal to the ab plane": 42}, "electron_density_of_states_mass_mₑ": 10, "effective_density_of_conduction_states_at_300_K_per_cm3": 8.1e+20, "conduction_bottom_at": "near k = (0.41, 0.04, −0.42)", "distance_to_the_next_conduction_band_of_its_spin_eV": 0.01, "distance_to_the_conduction_bottom_of_the_other_spin_eV": 0.81, "hole_mass_mₑ": 2.6, "hole_masses_by_direction_mₑ": {"along b": 1.8, "along a": 1.8, "normal to the ab plane": 21}, "hole_density_of_states_mass_mₑ": 2.9, "effective_density_of_valence_states_at_300_K_per_cm3": 1.2e+20, "valence_top_at": "near k = (0.33, 1, 0)", "distance_to_the_next_valence_band_of_its_spin_eV": 0.11, "distance_to_the_valence_top_of_the_other_spin_eV": 1.28}, "structure": {"cell": {"a": 7.095, "b": 12.293, "c": 7.24, "beta": 109.08}, "sites": [["Na", "2a", 0, 0, 0], ["Na", "4g", 0, 0.3327, 0], ["Mn", "2d", 0, 0.5, 0.5], ["Np", "4h", 0, 0.1666, 0.5], ["Se", "4i", 0.2532, 0, 0.7297], ["Se", "8j", 0.2387, 0.3381, 0.7303]], "relaxed_in": "r²SCAN+rVV10", "starting_structure": "a calculated one from the Alexandria database"}, "ground_state": {"method": "r²SCAN+rVV10", "program": "dft", "energy_above_hull_meV_per_atom": 9, "magnetic_order": "ferromagnetic", "kind_of_order_is_decided_in_this_method": false}, "notes_on_the_results": {"notes": ["HSE06 puts the conduction bottom at zone-boundary point k = (0, 1, 0.5), so the electrons' masses may differ from these.", "The gap of these bands, 0.55 eV, is well under HSE06's, 1.46, so their edges may be other states than the real ones, or have other shapes.", "The real crystal may be a metal, without these band edges.", "The remaining notes are on the crystal's structure and ground state.", "The magnetic order is undecided, since the lowest states are too close to rank with confidence.", "The gap depends on the order: in r²SCAN+rVV10 and on the same k-points, another state, with a net moment of 2.0 μB per formula unit, has a gap that is 0.07 eV narrower.", "A distortion to a lower symmetry shifts atoms by up to 0.04 Å, which is averaged out in the structure that is given."]}, "run_times": {"this_property": ["r²SCAN+rVV10 single point with band energies, 6 runs (12 atoms, 180 k-points, spin-polarised): from 2.9 min (bands at 63 k-points) to 7.7 min (bands at 293 k-points) on 16 vCPUs, summing to 29 min.", "BoltzTraP2, band interpolation and Boltzmann transport (12 atoms, 8 bands, 586 irreducible k-points): 7 s on 4 vCPUs (AMD EPYC).", "Together these used 7.8 vCPU-hours."]}}